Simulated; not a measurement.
{"material": "amorphous SiO₂/largely crystalline HfO₂ with an oxide layer of 75% Zr and 25% P", "family": "dipole layers between amorphous silica and largely crystalline hafnia", "design": {"dopant": "P", "codopant": "Zr", "share": 75}, "added_cations_1e14_per_cm2": {"P": 1.81, "Zr": 5.44}, "method": "Learned potentials made this structure. NEP89 quenched the two films, and PET-MAD relaxed them, and then, with every mass set to 25 u, melted the middle of the stack at 5000 K, held it at 3200 K for 4.5 ps, cooled it to 1400 K in 9 ps and then to 100 K, and relaxed it. r²SCAN at 500 eV (PAW, Γ point, dipole correction) then relaxed it for up to 12 steps, towards 0.12 eV/Å. Atoms tagged 0 stayed where the potentials put them, and those tagged 2 moved as one body. The undoped stacks' and crystalline oxides' values were calculated beforehand in the DFT code, with the same PAW files. A threshold shift is the vacuum step of a blank, which is the same stack with a layer of HfO₂, less this stack's. In trials with P alone, no chain of bonds joined the silica to the hafnia in 3 of 16 cells. The shift of such a cell is that of two separate faces with the oxide between them, and not of a bonded gate stack.", "check_against_measurements": "This method missed its check: for six elements, differences between mean shifts were 0.32 V off, where 0.25 was allowed and predicting no change gives 0.44. That supports a large change's direction, and not its size. The other quantities are unchecked. No measured shift was compared for P. No measured shift was compared for Zr.", "limits": "There is no silicon channel, gate metal or fixed charge, and the layer was put at the interface by hand. The potentials have no explicit long-range electrostatics. PET-MAD's energies favour large dipoles more than r²SCAN's do, so it probably exaggerates differences between layers. The slab's free faces can set its gap. The melt's height is fixed by an assumed volume for each oxide, which the added thickness mostly repeats.", "note": "This is one small glass. Its step scatters from glass to glass by 0.6 to 1.2 V, depending on the layer, so only the mean of many is a prediction. A state's shares are as the DFT code divides it among the atoms, and another division would give other shares.", "zero_of_the_shifts": "The blank only adds HfO₂ to HfO₂, which should shift nothing, yet its vacuum step lies 0.26 ± 0.05 V from that of the stack with no layer, for an unknown cause. So the zero of these shifts is unsure by about that much, and those from the blank were mostly more negative than the measured ones. This layer's mean shift is negative from the blank and positive from the stack with no layer, so the calculation doesn't show which way it moves a threshold.", "threshold_shift_of_all_cells_V": {"mean": -0.114, "standard_error": 0.075, "cells": 125, "mean_from_the_stack_with_no_layer": 0.138}, "r2SCAN": {"vacuum_step_hafnia_less_silica_eV": -2.164, "slab_gap_eV": 4.079, "highest_filled_state_shares": {"O": 0.95, "Si": 0.02, "Hf": 0.01, "Zr": 0.02, "P": 0.0}, "lowest_empty_state_shares": {"O": 0.39, "Si": 0.0, "Hf": 0.61, "Zr": 0.0, "P": 0.0}, "threshold_shift_V": 0.742, "largest_force_left_eV_per_angstrom": 0.292, "dopants": {"P": {"effective_coordination_number": 3.92, "oxygen_bond_angstrom": 1.544, "share_of_its_oxygens_on_Si": 0.0, "share_of_its_oxygens_on_Hf": 0.62}, "Zr": {"effective_coordination_number": 4.66, "oxygen_bond_angstrom": 2.039, "share_of_its_oxygens_on_Si": 0.33, "share_of_its_oxygens_on_Hf": 0.42}}, "Si_O_Si_bridges": 43, "oxygens_on_one_Si": 10, "O_O_bonds": 0}, "structure_from_the_learned_potentials": {"cell_angstrom": [10.5, 10.5, 30.0], "elements": "O O Si O O O O O O Si Si O Si Si Si O O O Si O O O Si O O O Si Si O O Si O O O Si O Si O O Si O O O O O Si O Si O Si Si O O Si Si Si O O O O O Si O O O O Si Si O O O O Hf Hf O Hf O O Hf O Hf O O Hf Hf O Hf O Hf O O O O O O Hf O O O O O Hf O Hf O O Hf Hf O O Hf O O O O O O O O O Hf O O O O Hf O O Hf Hf Hf O O Hf O Hf Hf O O O O O Hf O Zr O O O Zr O O P O O O O O Zr O O Zr O P O O O O Zr Zr", "tags": "1000010001111101010001000001111010010001110111011001110010010001001010101112121211112221212222111111221111212121222121221211221211112222222211221111111111111111111111111", "positions_angstrom": [[5.24, 4.28, 10.403], [2.27, 1.735, 8.627], [4.449, 5.534, 6.429], [8.019, 7.15, 5.437], [8.524, 3.012, 6.661], [0.704, 4.628, 10.68], [5.318, 6.712, 5.688], [0.569, 9.319, 8.877], [6.514, 10.289, 7.927], [2.836, 0.762, 9.773], [1.105, 8.078, 13.835], [5.839, 8.657, 9.979], [9.257, 4.837, 15.62], [2.201, 10.236, 12.198], [6.81, 8.898, 8.744], [7.82, 2.478, 13.933], [5.598, 1.404, 6.064], [8.345, 9.019, 9.379], [6.651, 0.181, 6.329], [6.735, 7.722, 7.634], [9.37, 0.597, 8.08], [3.401, 0.577, 12.911], [8.494, 4.187, 7.774], [1.124, 5.967, 8.552], [9.398, 8.479, 7.128], [2.342, 7.92, 7.406], [1.857, 1.486, 7.039], [9.664, 4.147, 10.399], [4.222, 1.184, 10.472], [10.231, 7.386, 13.402], [8.279, 3.688, 12.985], [7.057, 4.287, 8.474], [4.308, 4.896, 12.795], [2.818, 5.676, 6.335], [5.484, 4.293, 8.819], [2.452, 7.201, 13.296], [4.62, 2.615, 6.562], [8.17, 0.663, 5.892], [8.886, 5.684, 7.358], [5.978, 8.654, 11.606], [1.139, 9.622, 13.235], [4.85, 7.554, 12.088], [1.88, 10.378, 6.807], [2.843, 8.954, 11.448], [9.165, 3.214, 11.665], [1.222, 6.096, 10.167], [4.791, 5.529, 8.024], [3.245, 7.456, 11.851], [7.437, 8.11, 12.021], [1.972, 9.331, 8.04], [1.638, 6.504, 7.086], [8.745, 5.479, 10.626], [7.547, 9.649, 16.58], [5.408, 4.025, 12.004], [9.27, 1.555, 6.757], [6.573, 7.714, 6.015], [0.243, 7.272, 10.712], [0.367, 1.914, 6.48], [4.869, 4.063, 5.829], [5.318, 2.424, 12.403], [4.868, 2.918, 8.163], [9.285, 6.987, 6.475], [3.149, 9.836, 9.032], [6.919, 4.456, 12.461], [9.59, 3.572, 8.802], [6.321, 9.27, 5.542], [4.716, 0.978, 12.015], [9.541, 9.507, 8.384], [1.694, 0.649, 10.953], [3.066, 2.214, 6.242], [2.727, 6.421, 10.718], [0.346, 6.641, 6.084], [4.654, 4.326, 20.496], [8.612, 4.293, 20.466], [1.232, 8.245, 15.413], [3.128, 0.584, 23.026], [6.643, 0.203, 20.822], [8.378, 9.676, 22.547], [4.891, 9.378, 20.431], [6.627, 7.271, 24.561], [6.55, 1.394, 18.979], [4.785, 1.528, 15.262], [8.492, 5.51, 18.905], [3.147, 1.538, 19.255], [10.128, 5.832, 23.037], [3.124, 4.458, 24.511], [8.381, 3.167, 24.134], [5.026, 7.586, 15.027], [4.879, 8.419, 24.132], [10.082, 8.28, 20.538], [1.379, 6.948, 22.745], [4.877, 1.703, 22.741], [4.878, 6.95, 22.743], [3.126, 9.708, 24.494], [8.153, 7.972, 18.828], [8.291, 9.177, 20.513], [9.91, 9.019, 17.289], [6.488, 6.792, 17.145], [9.547, 6.264, 16.41], [8.203, 2.554, 19.431], [10.126, 7.27, 24.56], [3.128, 5.831, 23.038], [1.5, 0.088, 18.791], [10.08, 1.589, 19.186], [3.141, 0.285, 20.903], [1.261, 2.686, 18.648], [6.627, 5.834, 23.034], [1.713, 9.226, 17.002], [10.132, 2.018, 24.554], [3.035, 5.612, 20.88], [8.378, 8.422, 24.132], [6.628, 5.172, 20.793], [8.383, 4.426, 22.554], [1.382, 1.702, 22.735], [1.374, 9.674, 22.547], [5.175, 2.654, 19.592], [6.63, 9.714, 24.504], [6.611, 8.059, 20.821], [4.883, 9.675, 22.548], [10.133, 4.46, 24.512], [1.274, 9.31, 20.423], [3.128, 2.014, 24.561], [1.708, 5.29, 18.559], [4.772, 0.195, 18.861], [4.874, 4.424, 22.555], [4.877, 3.167, 24.136], [10.262, 3.043, 20.619], [6.628, 4.461, 24.506], [1.349, 4.305, 20.341], [6.627, 6.627, 19.157], [9.782, 7.011, 18.205], [10.217, 5.533, 20.896], [8.377, 6.951, 22.743], [10.13, 0.583, 23.028], [6.628, 2.021, 24.557], [1.378, 8.418, 24.132], [6.628, 0.585, 23.029], [3.13, 7.268, 24.563], [10.127, 9.712, 24.502], [8.379, 1.702, 22.741], [4.76, 5.536, 18.917], [10.184, 0.35, 20.796], [1.381, 3.167, 24.133], [1.378, 4.423, 22.552], [6.596, 2.844, 15.499], [5.154, 8.081, 18.851], [2.4, 2.525, 15.246], [5.375, 4.388, 15.326], [1.85, 3.904, 16.767], [0.097, 3.984, 15.996], [9.57, 0.928, 17.054], [8.803, 10.119, 17.284], [9.067, 4.838, 13.926], [2.788, 5.397, 15.949], [7.978, 4.102, 16.225], [3.522, 2.331, 17.338], [3.385, 8.159, 17.213], [9.1, 7.033, 11.807], [3.08, 8.268, 20.395], [2.965, 3.06, 20.578], [4.238, 5.763, 14.629], [1.222, 7.88, 18.592], [3.435, 1.615, 15.908], [5.725, 10.194, 12.114], [2.831, 0.216, 16.188], [8.377, 10.468, 18.826], [6.688, 1.714, 17.13], [3.154, 6.9, 18.855], [5.585, 8.365, 16.685]]}, "structure_after_r2SCAN": {"cell_angstrom": [10.5, 10.5, 30.0], "elements": "O O Si O O O O O O Si Si O Si Si Si O O O Si O O O Si O O O Si Si O O Si O O O Si O Si O O Si O O O O O Si O Si O Si Si O O Si Si Si O O O O O Si O O O O Si Si O O O O Hf Hf O Hf O O Hf O Hf O O Hf Hf O Hf O Hf O O O O O O Hf O O O O O Hf O Hf O O Hf Hf O O Hf O O O O O O O O O Hf O O O O Hf O O Hf Hf Hf O O Hf O Hf Hf O O O O O Hf O Zr O O O Zr O O P O O O O O Zr O O Zr O P O O O O Zr Zr", "tags": "1000010001111101010001000001111010010001110111011001110010010001001010101112121211112221212222111111221111212121222121221211221211112222222211221111111111111111111111111", "positions_angstrom": [[5.289, 4.228, 10.425], [2.27, 1.735, 8.627], [4.449, 5.534, 6.429], [8.019, 7.15, 5.437], [8.524, 3.012, 6.661], [0.747, 4.611, 10.673], [5.318, 6.712, 5.688], [0.569, 9.319, 8.877], [6.514, 10.289, 7.927], [2.804, 0.745, 9.775], [1.029, 7.858, 13.648], [5.822, 8.651, 9.958], [9.478, 4.209, 15.609], [2.155, 10.105, 12.15], [6.81, 8.898, 8.744], [7.927, 2.055, 13.715], [5.598, 1.404, 6.064], [8.359, 8.982, 9.396], [6.651, 0.181, 6.329], [6.735, 7.722, 7.634], [9.37, 0.597, 8.08], [3.318, 0.473, 12.899], [8.494, 4.187, 7.774], [1.124, 5.967, 8.552], [9.398, 8.479, 7.128], [2.342, 7.92, 7.406], [1.857, 1.486, 7.039], [9.714, 4.124, 10.383], [4.172, 1.165, 10.5], [10.114, 7.201, 13.251], [8.375, 3.391, 12.926], [7.057, 4.287, 8.474], [4.438, 4.703, 12.897], [2.818, 5.676, 6.335], [5.484, 4.293, 8.819], [2.357, 7.029, 13.118], [4.62, 2.615, 6.562], [8.17, 0.663, 5.892], [8.886, 5.684, 7.358], [5.939, 8.596, 11.588], [1.058, 9.43, 13.12], [4.865, 7.451, 12.045], [1.88, 10.378, 6.807], [2.886, 8.87, 11.407], [9.242, 3.097, 11.559], [1.298, 6.058, 10.147], [4.791, 5.529, 8.024], [3.272, 7.356, 11.793], [7.413, 8.11, 11.988], [1.972, 9.331, 8.04], [1.638, 6.504, 7.086], [8.793, 5.464, 10.625], [7.804, 8.938, 16.41], [5.502, 3.865, 12.005], [9.27, 1.555, 6.757], [6.573, 7.714, 6.015], [0.381, 7.292, 10.653], [0.367, 1.914, 6.48], [4.869, 4.063, 5.829], [5.331, 2.284, 12.419], [4.868, 2.918, 8.163], [9.285, 6.987, 6.475], [3.149, 9.836, 9.032], [7.026, 4.218, 12.472], [9.59, 3.572, 8.802], [6.321, 9.27, 5.542], [4.652, 0.88, 12.028], [9.541, 9.507, 8.384], [1.65, 0.554, 10.93], [3.066, 2.214, 6.242], [2.832, 6.32, 10.624], [0.346, 6.641, 6.084], [4.839, 3.526, 20.373], [8.787, 3.48, 20.34], [1.218, 7.895, 15.233], [3.318, -0.353, 22.901], [6.849, -0.664, 20.688], [8.568, 8.738, 22.422], [5.053, 8.499, 20.269], [6.816, 6.333, 24.435], [6.755, 0.598, 18.86], [5.004, 0.898, 15.171], [8.69, 4.788, 18.846], [3.394, 0.733, 19.136], [10.317, 4.894, 22.912], [3.314, 3.52, 24.386], [8.571, 2.23, 24.008], [5.287, 7.013, 14.894], [5.069, 7.481, 24.006], [10.274, 7.425, 20.224], [1.569, 6.01, 22.62], [5.066, 0.765, 22.615], [5.068, 6.012, 22.617], [3.316, 8.771, 24.369], [8.252, 7.237, 18.631], [8.439, 8.347, 20.354], [10.122, 8.323, 17.271], [6.615, 5.991, 16.942], [9.741, 5.614, 16.415], [8.396, 1.76, 19.325], [10.316, 6.332, 24.435], [3.318, 4.894, 22.912], [1.703, -0.622, 18.695], [10.291, 0.794, 19.11], [3.336, -0.595, 20.764], [1.431, 1.981, 18.49], [6.817, 4.897, 22.909], [1.899, 8.674, 16.831], [10.322, 1.08, 24.429], [3.217, 4.701, 20.828], [8.568, 7.484, 24.007], [6.815, 4.331, 20.67], [8.573, 3.489, 22.429], [1.572, 0.764, 22.61], [1.563, 8.736, 22.422], [5.386, 1.838, 19.506], [6.82, 8.776, 24.378], [6.771, 7.196, 20.656], [5.073, 8.737, 22.423], [10.322, 3.522, 24.386], [1.524, 8.455, 20.235], [3.318, 1.077, 24.435], [1.756, 4.621, 18.531], [4.986, -0.613, 18.726], [5.063, 3.486, 22.43], [5.067, 2.23, 24.01], [10.459, 2.207, 20.515], [6.818, 3.523, 24.38], [1.546, 3.507, 20.251], [6.8, 5.794, 18.972], [10.009, 6.335, 18.21], [10.397, 4.683, 20.811], [8.566, 6.013, 22.618], [10.32, -0.355, 22.902], [6.818, 1.083, 24.431], [1.568, 7.48, 24.007], [6.818, -0.353, 22.904], [3.32, 6.33, 24.438], [10.317, 8.774, 24.377], [8.569, 0.764, 22.616], [4.932, 4.767, 18.818], [10.373, -0.529, 20.67], [1.57, 2.229, 24.008], [1.568, 3.485, 22.427], [6.871, 2.165, 15.417], [5.36, 7.306, 18.618], [2.766, 2.169, 15.182], [5.662, 3.72, 15.307], [2.053, 3.268, 16.827], [0.401, 3.438, 15.897], [9.793, 0.208, 16.943], [9.025, 9.405, 17.176], [9.22, 4.339, 13.983], [3.204, 4.942, 16.427], [8.288, 3.324, 16.23], [3.77, 1.68, 17.289], [3.614, 7.662, 16.952], [9.115, 7.163, 11.554], [3.29, 7.401, 20.136], [3.155, 2.213, 20.431], [4.54, 5.172, 14.819], [1.499, 7.201, 18.34], [3.659, 1.087, 15.806], [5.656, 10.106, 12.136], [2.887, -0.241, 16.008], [8.56, 9.72, 18.701], [6.911, 0.946, 17.016], [3.364, 6.143, 18.332], [5.927, 7.716, 16.562]]}, "run_times": ["melt and quench of 2 cells with the learned potential PET-MAD, 64 runs (169 atoms): 2,249 to 5,240 s each on 4 vCPUs (AMD EPYC, Intel Xeon).", "r²SCAN relaxation, 126 runs (169 atoms): 118 to 813 s each on 16 vCPUs (AMD EPYC, Intel Xeon).", "HSE06 single point, 3 runs (169 atoms): 500 to 731 s each on 16 vCPUs (AMD EPYC)."]}